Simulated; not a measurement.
{"formula": "Cs2AgAsCl6", "space_group": "Fm-3m", "property": "band gap", "method": {"name": "HSE06, without phonons or spin–orbit coupling, but for the values that name the coupling", "program": "dft", "known_error": "In our tests on 80 compounds of Cu or Ag, HSE06 missed the measured gap by 0.35 eV on average, and was usually too narrow."}, "notes": ["HSE06's band edges were sought on its k-mesh, at points where the ground state's bands lie at or near their edges, and where its own levels pointed to a narrower gap. So a place that symmetry doesn't fix is usually taken from those bands, and is only rough.", "Coordinates of k are in the reciprocal axes of the conventional cell."], "structure": {"cell": {"a": 10.344}, "sites": [["Cs", "8c", 0.25, 0.25, 0.25], ["Ag", "4a", 0, 0, 0], ["As", "4b", 0.5, 0.5, 0.5], ["Cl", "24e", 0.2581, 0, 0]], "relaxed_in": "r²SCAN+rVV10", "starting_structure": "a calculated one from the Alexandria database"}, "values": {"band_gap_eV": 2.06, "gap_type": "indirect", "valence_top_at": "X", "conduction_bottom_at": "L", "least_direct_gap_eV": 3.23, "least_direct_gap_at": "near k = (0.78, 0.44, 0.22)", "band_gap_with_spin_orbit_eV": 2.05}, "ground_state": {"method": "r²SCAN+rVV10", "program": "dft", "energy_above_hull_meV_per_atom": 0, "band_gap_eV": 1.42, "magnetic_order": "none"}, "notes_on_the_results": {"notes": ["The gap with spin–orbit coupling is HSE06's, less the 0.01 eV that the coupling takes from the gap in r²SCAN on this structure."]}, "run_times": {"this_property": ["HSE06 single point with band energies (10 atoms, 4×4×4 k-mesh, bands at 1 k-point): 17 s on 16 vCPUs (Intel Xeon).", "r²SCAN single point, 2 runs (10 atoms): 5 s (4×4×4 k-mesh) and 5 s (5×5×5 k-mesh) on 4 vCPUs (AMD EPYC).", "r²SCAN single point with band energies, 2 runs (10 atoms, 4×4×4 k-mesh): 6 s (bands at 14 k-points) and 8 s (bands at 22 k-points) on 4 vCPUs.", "r²SCAN+SOC single point with band energies (10 atoms, 4×4×4 k-mesh, with a search for the band edges over many further k-points): 13 s on 16 vCPUs (Intel Xeon).", "Together these used 9.6 vCPU-minutes.", "Of these, the runs added for a study of the band edges with spin–orbit coupling (methods run: r²SCAN, r²SCAN+SOC) used 5.1 vCPU-minutes.", "A calculation may also rest on runs that weren't added for it."]}}